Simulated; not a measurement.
{"formula": "ZrRu2Si2", "space_group": "I4/mmm", "property": "Bader charges", "method": {"name": "r²SCAN, with Bader's analysis of the density", "program": "our DFT code", "known_error": "In our tests on over 100 crystals, our DFT code's and VASP's mean charges of an element differed by 0.01 e in the median, and by about 0.3 e at most, in perchlorates, where our DFT code's match a calculation with all the electrons."}, "notes": ["A Bader charge is not an oxidation state: in a salt it's usually smaller, and in an alloy it also counts how the atoms share the space.", "Our own script averages the atoms' charges, and gives any maximum of the density on a bond between two like atoms of a non-metal or metalloid to those atoms.", "Electrons between the atoms, as in an electride, count as an atom's unless the density has a maximum there."], "structure": {"cell": {"a": 4.078, "c": 9.329}, "sites": [["Zr", "2a", 0, 0, 0], ["Ru", "4d", 0, 0.5, 0.25], ["Si", "4e", 0, 0, 0.3732]], "relaxed_in": "r²SCAN", "starting_structure": "a calculated one from the Open Quantum Materials Database"}, "values": {"mean_charges_e": {"Zr": 1.79, "Ru": -1.27, "Si": 0.37}, "mean_basin_volumes_Å3": {"Zr": 14.4, "Ru": 18.9, "Si": 12.7}}, "ground_state": {"method": "r²SCAN", "program": "our DFT code", "energy_above_hull_meV_per_atom": 26, "magnetic_order": "none"}, "run_times": {"this_property": ["Our DFT code, r²SCAN single point with Bader charges (5 atoms, 1,152 k-points): 22 s on 4 vCPUs (AMD EPYC)."]}}